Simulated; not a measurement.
{"formula": "Hf6ON", "space_group": "R-3", "property": "Bader charges", "method": {"name": "r²SCAN, with Bader's analysis of the density", "program": "our DFT code", "known_error": "In our tests on over 100 crystals, our DFT code's and VASP's mean charges of an element differed by 0.01 e in the median, and by about 0.3 e at most, in perchlorates, where our DFT code's match a calculation with all the electrons."}, "notes": ["A Bader charge is not an oxidation state: in a salt it's usually smaller, and in an alloy it also counts how the atoms share the space.", "Our own script averages the atoms' charges, and gives any maximum of the density on a bond between two like atoms of a non-metal or metalloid to those atoms.", "Electrons between the atoms, as in an electride, count as an atom's unless the density has a maximum there.", "The values leave out spin–orbit coupling."], "values": {"mean_charges_e": {"Hf": 0.59, "O": -1.52, "N": -2.01}, "mean_basin_volumes_Å3": {"Hf": 19.4, "O": 10.0, "N": 11.3}}, "structure": {"cell": {"a": 5.56, "c": 15.46}, "sites": [["Hf", "18f", 0.0039, 0.344, 0.2496], ["O", "3a", 0, 0, 0], ["N", "3b", 0, 0, 0.5]], "relaxed_in": "r²SCAN", "starting_structure": "a calculated one from the Open Quantum Materials Database"}, "ground_state": {"method": "r²SCAN", "program": "our DFT code", "energy_above_hull_meV_per_atom": 4, "magnetic_order": "none"}, "run_times": {"this_property": ["Our DFT code, r²SCAN single point with Bader charges (8 atoms, 9×9×9 k-mesh): 45 s on 4 vCPUs (AMD EPYC)."]}}